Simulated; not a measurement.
{"formula": "TiW3B4", "space_group": "Pmm2", "property": "Bader charges", "method": {"name": "r²SCAN, with Bader's analysis of the density", "program": "our DFT code", "known_error": "In our tests on over 100 crystals, our DFT code's and VASP's mean charges of an element differed by 0.01 e in the median, and by about 0.3 e at most, in perchlorates, where our DFT code's match a calculation with all the electrons."}, "notes": ["Sites are numbered by element in the order of the structure's list, and are given only where an element's atoms differ by 0.05 e or more.", "A Bader charge is not an oxidation state: in a salt it's usually smaller, and in an alloy it also counts how the atoms share the space.", "Our own script averages the atoms' charges, and gives any maximum of the density on a bond between two like atoms of a non-metal or metalloid to those atoms.", "Electrons between the atoms, as in an electride, count as an atom's unless the density has a maximum there.", "The values leave out spin–orbit coupling."], "structure": {"cell": {"a": 3.082, "b": 3.18, "c": 8.397}, "sites": [["Ti", "1a", 0, 0, 0], ["W", "1b", 0, 0.5, 0.4974], ["W", "1c", 0.5, 0, 0.2889], ["W", "1d", 0.5, 0.5, 0.7898], ["B", "1a", 0, 0, 0.7084], ["B", "1b", 0, 0.5, 0.2022], ["B", "1c", 0.5, 0, 0.5832], ["B", "1d", 0.5, 0.5, 0.0817]], "relaxed_in": "r²SCAN", "starting_structure": "a calculated one, made by putting other elements into a structure from the Materials Project or the Crystallography Open Database and relaxing it with the learned potential PET-OMat"}, "values": {"mean_charges_e": {"Ti": 1.45, "W": 0.72, "B": -0.9}, "charges_of_unlike_sites_e": {"W1": 0.79, "W2": 0.79, "W3": 0.56, "B1": -0.87, "B2": -0.9, "B3": -0.82, "B4": -1.0}, "mean_basin_volumes_Å3": {"Ti": 8.4, "W": 13.3, "B": 8.5}}, "ground_state": {"method": "r²SCAN", "program": "our DFT code", "energy_above_hull_meV_per_atom": 10, "magnetic_order": "none"}, "run_times": {"this_property": ["Our DFT code, r²SCAN single point with Bader charges (8 atoms, 1,040 k-points): 33 s on 4 vCPUs (AMD EPYC)."]}}